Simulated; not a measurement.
{"formula": "Mg2CuN", "space_group": "Cmcm", "property": "relaxed structure and formation energy", "method": {"name": "r²SCAN", "program": "dft", "known_error": "On compounds other than oxides and halides in our tests, it missed measured formation enthalpies by 0.06 eV per atom and volumes by 1.6% on average. Its competing phases and elements may have used any of our builds. Put on one zero, their energies agreed within 0.13 meV per atom in nine of ten, but about one magnetic run in fifty ended in another state."}, "notes": ["A learned potential took the relaxation's first steps, and DFT finished it. No distortion of lower symmetry was looked for, except any that an order of spins or orbitals brings, so the crystal may be unstable against one.", "The hull is built from a list of measured and predicted phases of these elements, in the same method. Most of those were relaxed by a learned potential and then loosely by DFT, which in a few left the potential's cell as it was.", "In our tests the cohesive energies of 22 transition metals missed by 0.4 eV per atom on average, and a compound carries its elements' errors in proportion.", "The states at the Fermi level are averaged over about 0.1 eV.", "A label such as Mg1 counts that element's sites, in the structure's order.", "The formation energy is relative to hcp Mg, fcc Cu and N₂ molecules.", "Our list of phases has no other structure of this formula, so none was compared."], "structure": {"cell": {"a": 3.148, "b": 16.366, "c": 4.182}, "sites": [["Mg", "4c", 0, 0.1072, 0.25], ["Mg", "4c", 0, 0.2803, 0.25], ["Cu", "4c", 0, 0.4662, 0.25], ["N", "4c", 0, 0.6925, 0.25]], "relaxed_in": "r²SCAN", "before_relaxation": {"source": "a guess, made by putting other elements into a known structure and scaling its cell", "space_group": "Cmcm", "cell": {"a": 3.213, "b": 16.206, "c": 4.413}, "sites": [["Mg", "4c", 0, 0.1023, 0.25], ["Mg", "4c", 0, 0.285, 0.25], ["Cu", "4c", 0, 0.4597, 0.25], ["N", "4c", 0, 0.6934, 0.25]]}}, "values": {"formation_energy_eV_per_atom": -0.41, "energy_above_hull_meV_per_atom": 214, "cohesive_energy_eV_per_atom": 3.44, "band_gap_eV": 0.0, "states_at_fermi_level_per_eV_per_atom": 0.19, "unenhanced_sommerfeld_coefficient_mJ_per_K2_per_mol_of_atoms": 0.45, "density_g_per_cm3": 3.89, "volume_Å3_per_atom": 13.46, "magnetic_order": "none", "dimensions_of_bonding": 3, "is_polar": false, "nearest_neighbours_Å": {"Mg–N": 2.1, "Cu–Cu": 2.37}, "neighbours": {"Mg1": "2 N at 2.10 Å (97° apart), 6 Cu (2 at 2.79 and 4 at 2.88 Å) and 1 Mg at 2.83 Å", "Mg2": "4 N (2 at 2.13 and 2 at 2.14 Å), 5 Mg (4 at 2.80 and 1 at 2.83 Å) and 1 Cu at 3.04 Å", "Cu": "2 Cu at 2.37 Å (124° apart) and 7 Mg (2 at 2.79, 4 at 2.88 and 1 at 3.04 Å)", "N": "6 Mg (2 at 2.10, 2 at 2.13 and 2 at 2.14 Å) [NMg₆ octahedron, angles 82 to 98°]"}, "lowest_mixture_of_other_formulas": [{"formula": "Mg3N2", "space_group": "Ia-3", "share_of_atoms": 0.625, "formation_energy_eV_per_atom": -0.922, "structure_is_from": "the Materials Project"}, {"formula": "MgCu2", "space_group": "Fd-3m", "share_of_atoms": 0.375, "formation_energy_eV_per_atom": -0.126, "structure_is_from": "the Materials Project"}], "energy_above_that_mixture_meV_per_atom": 214}, "notes_on_the_results": {"notes": ["Through its 2 N, Mg1 shares an edge with 1 Mg, and corners with 8 Mg (Mg–N–Mg 97 to 179°). Through its 4 N, Mg2 shares edges with 5 Mg, and corners with 10 Mg (Mg–N–Mg 95 to 179°). That count leaves out Cu.", "No moments survive from a start with parallel spins. The first, coarse run had moments, which died in the relaxation.", "Its electrons could fill whole bands, but these overlap the next by at least 0.85 eV."]}, "run_times": {"relaxation_and_ground_state": ["The learned potential PET-MAD, first guess at the structure, which DFT may not use (8 atoms): 14 s on 4 vCPUs (AMD EPYC).", "r²SCAN single point, 4 runs (8 atoms): from 8 s (336 k-points, light settings) to 23 s (960 k-points) on 4 vCPUs (AMD EPYC), summing to 56 s.", "r²SCAN relaxation, 3 runs (8 atoms, 5 steps): from 12 s to 15 s (both of those: 384 k-points, spin-polarised) on 16 vCPUs (AMD EPYC), summing to 41 s.", "r²SCAN single point with band energies (8 atoms, 450 k-points, bands at 346 k-points): 8 s on 16 vCPUs (AMD EPYC).", "Together these used 18 vCPU-minutes."]}}